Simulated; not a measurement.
{"formula": "Cr2O3", "space_group": "R-3c", "property": "the band gap in LAK, TASK, mTASK or HLE17, semilocal stand-ins for a hybrid", "method": {"name": "a meta-GGA made for gaps, starting from the crystal as relaxed in r²SCAN+U (U = 1 eV on Cr)", "program": "VASP 6.6.1", "settings": {"functional": "HLE17"}, "run_in": "HLE17", "in_general": "Each meta-GGA is self-consistent on the ground state's structure and magnetic order, without spin–orbit coupling. In our tests against measured gaps, mean errors for s–p semiconductors and wide-gap insulators were: TASK +0.1 and −0.5 eV, mTASK +0.4 and +0.5, LAK −0.2 and −2.4, HLE17 −0.3 and −1.7, and r²SCAN −0.6 and −2.5. All were low for oxides with empty d shells, and TASK averaged −0.7 in oxides and fluorides. VASP gives the levels, and our own scripts find the band edges. Any check in GPAW calls Libxc through a wrapper of our own for LAK and HLE17, and makes some of its PAW files afresh.", "caveats": ["HLE17's authors scaled its exchange and correlation empirically, partly to match semiconductors' measured band gaps, and this crystal may have been among those used."]}, "structure": {"cell": {"a": 4.966, "c": 13.635}, "sites": [["Cr", "12c", 0, 0, 0.1525], ["O", "18e", 0.3057, 0, 0.25]], "relaxed_in": "r²SCAN+U (U = 1 eV on Cr)", "starting_structure": "a measured one from the Crystallography Open Database"}, "values": {"band_gap_in_HLE17_in_eV": 2.44, "excess_of_the_least_direct_gap_over_the_band_gap_in_HLE17_in_eV": 0.05}, "notes_on_the_results": {"notes": ["Band gap in HLE17, by VASP, on the structure and in the magnetic order that r²SCAN+U gave: 2.44 eV, indirect, from a point near k = (0.18, 0.18, 0) to a point near k = (0, 0.39, 0.7). The least direct gap is 2.49 eV, at the zone-boundary point k = (0, 0.5, 1). Here k is in the reciprocal axes of the conventional cell.", "Band gap in r²SCAN+U itself, by our DFT code in the ground state: 3.03 eV, indirect, from a point near k = (0.2, 0.2, 0) to a point near k = (0, 0.37, 0.67).", "Moments within atomic spheres in HLE17: Cr 2.55 μB (r²SCAN+U has 2.40)."]}, "run_times": {"this_calculation": ["VASP, HLE17 ground state and band-edge search, including its r²SCAN start (10 atoms, 98 k-points, spin-polarised): 11 min on 16 vCPUs (AMD EPYC)."]}}